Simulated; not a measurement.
{"formula": "MnNb4S8", "space_group": "P6_3/mmc", "property": "plasma frequency and Fermi velocity", "method": {"name": "r²SCAN", "program": "The DFT code and BoltzTraP2 26.3.1", "known_error": "In our tests on 28 metals, its plasma frequencies missed the measured ones by 13% in the median and were mostly too high, most of all in the magnets Fe and FeSn, at 1.7 and 2.6 times the measured."}, "notes": ["BoltzTraP2 interpolated the bands from 56 irreducible k-points. The sums over the Fermi surface are at 300 K, without spin–orbit coupling. The plasma frequency is Drude's, unscreened. All electrons are taken to have one mean free path λ, which isn't calculated. Correlations that make electrons heavier are left out.", "These are the figures of the magnetic order that is given, and can change much with that order.", "The remaining notes are on the crystal's structure and ground state.", "Without a U, r²SCAN can turn an insulating sulfide or selenide with moments into a metal, as r²SCAN did GaV₄S₈ in our tests, though most such metals had no gap in HSE06 either.", "r²SCAN can give a metal moments that are too large, or that the real one lacks, and can choose the wrong order."], "structure": {"cell": {"a": 6.714, "c": 12.489}, "sites": [["Mn", "2a", 0, 0, 0], ["Nb", "2b", 0, 0, 0.25], ["Nb", "6h", 0.5064, 1.0128, 0.25], ["S", "4f", "1/3", "2/3", 0.6224], ["S", "12k", 0.168, 0.336, 0.1262]], "relaxed_in": "r²SCAN", "starting_structure": "a measured one from the Crystallography Open Database"}, "values": {"plasma_frequency_eV": 1.88, "rms_fermi_velocity_1e5_m_per_s": 2.53, "resistivity_times_mean_free_path_1e-16_ohm_m2": 38.6, "lowest_plasma_frequency_eV": 1.23, "highest_plasma_frequency_eV": 2.14, "resistivity_times_mean_free_path_along_best_axis_1e-16_ohm_m2": 30.4, "resistivity_times_mean_free_path_along_worst_axis_1e-16_ohm_m2": 84.4, "spin_polarisation_of_current_percent": -15}, "ground_state": {"method": "r²SCAN", "program": "dft", "energy_above_hull_meV_per_atom": 0, "magnetic_order": "ferromagnetic"}, "notes_on_the_results": {"notes": ["The plasma frequency is 2.14 eV in the ab plane and 1.23 along c, with a root mean square of 1.88.", "The resistivity times λ is 30.4 × 10⁻¹⁶ Ω m² in the ab plane and 84.4 along c, with a harmonic mean of 38.6.", "The mean plasma frequency is 1.23 eV for the majority spin and 1.43 eV for the minority spin, which add in squares. In these sums the two spins have 0.27 and 0.13 states per eV and atom, with root-mean-square velocities of 2.00 and 3.38 × 10⁵ m/s. With one relaxation time, the current's spin polarisation is 15%, in favour of the minority spin."]}, "run_times": {"this_property": ["r²SCAN single point with band energies, 3 runs (26 atoms, 256 k-points, spin-polarised): from 31 s (bands at 24 k-points) to 1.7 min (bands at 320 k-points) on 16 vCPUs (AMD EPYC), summing to 2.8 min.", "BoltzTraP2, band interpolation and Boltzmann transport, 2 runs (26 atoms, 15 bands): 3 s (24 irreducible k-points) and 4 s (56 irreducible k-points) on 4 vCPUs (AMD EPYC).", "Together these used 46 vCPU-minutes."]}}